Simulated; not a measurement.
{"formula": "CaV2O6", "space_group": "C222", "property": "band gap under pressure", "method": {"name": "r²SCAN, from cells of slightly less and more volume with the shape and atoms relaxed, at 0 K", "program": "dft", "known_error": "In our tests of r²SCAN on nine mostly stiff crystals without moments, the gap's dE/d ln V was on average 1.0 eV from the measured one and its dE/dP 7 meV per GPa, though a soft crystal's error per GPa can be many times that."}, "notes": ["The remaining notes are on the crystal's structure and ground state.", "In our tests on thirteen oxides of pentavalent V, the gap in r²SCAN was from 13% narrower than the measured one to 30% wider, and more often wider."], "structure": {"cell": {"a": 7.894, "b": 12.336, "c": 7.554}, "sites": [["Ca", "2a", 0, 0, 0], ["Ca", "4h", 0, 0.2094, 0.5], ["V", "4k", 0.25, 0.25, 0.9174], ["V", "8l", 0.197, 0.4356, 0.2547], ["O", "4j", 0, 0.5, 0.2295], ["O", "8l", 0.0798, 0.2561, 0.7929], ["O", "8l", 0.1575, 0.0284, 0.7213], ["O", "8l", 0.2059, 0.352, 0.4263], ["O", "8l", 0.2315, 0.1304, 0.0548]], "relaxed_in": "r²SCAN", "starting_structure": "a guess, made by putting other elements into another crystal's structure, and relaxing or resizing it with learned potentials"}, "values": {"gap_slope_with_pressure_meV_per_GPa": -26.0, "gap_slope_with_log_volume_eV": 1.3, "least_direct_gap_slope_with_log_volume_eV": 1.22, "hydrostatic_bulk_modulus_GPa": 50.0}, "measured": ["Measured on CaV2O6 (C2/m): bulk modulus 49.1 GPa (powder, high-pressure synchrotron X-ray diffraction)."], "ground_state": {"method": "r²SCAN", "program": "dft", "energy_above_hull_meV_per_atom": 40, "band_gap_eV": 2.9, "magnetic_order": "none"}, "notes_on_the_results": {"notes": ["With 2% less and more volume (steps of 0.02 in ln V), and the shape and atoms relaxed, the pressure changes by +1.07 and −0.93 GPa, which is a bulk modulus of 50.0 GPa. Each 1% of volume changes a by 0.16%, b by 0.54% and c by 0.29%.", "The r²SCAN gap changes by −26 meV when squeezed and by +26 meV when stretched, so dE/d ln V is 1.30 eV and dE/dP is −26.0 meV per GPa.", "The least direct gap changes by −22 meV when squeezed and by +26 meV when stretched, so its dE/d ln V is 1.22 eV and its dE/dP is −24.4 meV per GPa.", "The remaining notes are on the crystal's structure and ground state.", "The crystal lies 40 meV per atom above another structure of this formula, one from the Materials Project in space group C2/m."]}, "run_times": {"this_property": ["r²SCAN relaxation in a fixed cell, 6 runs (27 atoms, 5×5×5 k-mesh): from 16 s (4 steps) to 96 s (6 steps) on 16 vCPUs, summing to 4.1 min.", "r²SCAN single point with band energies, 3 runs (27 atoms): from 15 s (3×3×3 k-mesh, bands at 28 k-points) to 23 s (36 k-points, bands at 28 k-points) on 16 vCPUs (Intel Xeon), summing to 56 s.", "Together these used 80 vCPU-minutes."]}}